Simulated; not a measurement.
{"formula": "Nb4W5Mo", "space_group": "P4/mmm", "property": "optical response and colour of a metal", "method": {"name": "r²SCAN", "program": "dft", "known_error": "In our tests on 21 metals, its reflectance near 633 nm missed the measured one by 4 percentage points in the median, but by 19 to 28 in copper, TiN and AuAl₂, and in an earlier test by 38 in VN."}, "notes": ["The spectrum is that of independent particles, without local fields or spin–orbit coupling. The free electrons' damping isn't calculated, but taken as 0.1 eV. The transitions between bands are smeared by 0.1 eV, and their lifetimes, which would smooth peaks and dips, are left out.", "A reflectance is a flat surface's at normal incidence, and the colour is that of its mirror reflection in daylight. They and ε are means over polarisations. The film is free-standing and has that mean ε, and the sunlight is AM1.5G. The sphere is far smaller than the wavelength, and a value for a range is a mean over photon energy.", "The lowest plasmon is taken as the first energy at which ε₁ rises through zero with an ε₂ under 2, or under 5 if that zero is sharp. The strongest peak of energy loss can lie far higher. Over 8 eV ε₁ often grazes zero, so the plasmon can be many eV wide, and another zero could have counted. Its energy hasn't been tested against measurement."], "structure": {"cell": {"a": 3.211, "c": 16.1}, "sites": [["Nb", "2g", 0, 0, 0.1008], ["Nb", "2g", 0, 0, 0.3017], ["W", "1c", 0.5, 0.5, 0], ["W", "2h", 0.5, 0.5, 0.202], ["W", "2h", 0.5, 0.5, 0.4037], ["Mo", "1b", 0, 0, 0.5]], "relaxed_in": "r²SCAN", "starting_structure": "a calculated one from the Alexandria database"}, "values": {"unscreened_plasma_energy_of_free_electrons_eV": 7.4, "least_unscreened_plasma_energy_over_polarisations_eV": 6.86, "polarisation_of_plasmon_and_onset": "across c", "lowest_plasmon_eV": 14.61, "interband_onset_eV": null, "reflectance_percent": {"450 nm": 54, "550 nm": 56, "633 nm": 59, "650 nm": 60}, "permittivity_at_633_nm": {"ε1": -3.5, "ε2": 23}, "interband_ε2": {"0.5 eV": 47, "0.75 eV": 30, "1 eV": 27, "1.25 eV": 30, "1.5 eV": 29, "2 eV": 22, "3 eV": 20, "5 eV": 24}, "plasmonic_quality_−ε1/ε2_at_633_nm": 0.15, "colour_CIELAB": {"L*": 80, "a*": 1, "b*": 2, "C*": 3}, "sunlight_absorbed_by_an_opaque_piece_percent": 34, "daylight_through_a_10_nm_film_percent": 19, "width_of_hyperbolic_range_eV": 0.0, "absorption_of_a_small_sphere_in_water_um2_per_um3": {"400 to 700 nm": 12, "700 to 1350 nm": 4.1}, "mean_interband_ε2_from_800_to_2500_nm": 31}, "ground_state": {"method": "r²SCAN", "program": "dft", "energy_above_hull_meV_per_atom": 31, "magnetic_order": "none"}, "notes_on_the_results": {"notes": ["The free electrons' plasma energy is 7.40 eV (7.7 across c and 6.9 along c). The plasmon is given for light polarised across c, where the crystal conducts best. That polarisation's ε₁ first rises through zero at 2.51 eV, but with an ε₂ of 21 that is too damped to count as a plasmon. The lowest zero that is sharp, or has little loss, is the plasmon at 14.61 eV.", "Up to 8 eV, the mean ε₂ of the transitions between bands has a local peak of 25 at 4.9 eV. For light polarised across c, the ε₂ of the transitions between bands is already over 1 at 0.3 eV, the lowest energy that is looked at, so no onset is given. A clear window, in which it stays under 1 just above the plasmon, is looked for only where the plasmon lies under 5 eV.", "Between 0.5 and 5 eV, a small sphere of it in water absorbs with its most prominent peak at 3.88 eV, where its cross-section for each volume is 24 μm² per μm³ and ε is 2.4 + 15i for the polarisation that absorbs most. The sphere's plasmon needs ε₁ near −3.5 and a small ε₂.", "From 2.91 eV to 3.33 eV, ε₁ is negative for one polarisation and positive for another, and that is the widest of several such stretches. But to count as hyperbolic it has to be larger in size than ε₂ in both, and no such range is 0.05 eV wide. Within that stretch it comes nearest at 3.21 eV, where ε is −0.74 + 19i across c and 0.74 + 19i along c."]}, "run_times": {"this_property": ["r²SCAN single point with independent-particle optics (10 atoms, 392 k-points, 170 bands, k·p interpolation between the k-points): 3.3 min on 4 vCPUs (AMD EPYC)."]}}